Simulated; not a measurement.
{"formula": "K3Hg2PaSe6", "space_group": "C2/m", "property": "electric field gradients and quadrupole couplings", "method": {"name": "r²SCAN+rVV10", "program": "dft", "known_error": "These runs use's own PAW data, which differ from the ground state's."}, "notes": ["The gradients are for atoms at rest. Vzz is the tensor's principal value of largest size. A coupling is the size of eQVzz/h, for the isotope's tabulated quadrupole moment Q (Stone, IAEA, INDC(NDS)-0833, 2021). A site's number counts its element's sites in the structure's order.", "Spin–orbit coupling is left out, which can move the gradients at and beside Hg and Pa. In our tests it moved some heavy elements' by next to nothing, and Bi's in Bi₂Se₃ by over half.", "We haven't compared a gradient at Hg with measurement, so the known error doesn't cover it.", "The remaining notes are on the crystal's structure and ground state.", "Few compounds of Pa have been made, so a missing competing phase is likelier than usual.", "The gap in r²SCAN+rVV10 is typically 20 to 30% too narrow, by our tests.", "With spin–orbit coupling a gap in r²SCAN+rVV10 is usually too narrow, so it needn't be nearer the real one than the gap without."], "values": {"sites": {"K1": {"Vzz_1e21_V_per_m2": -1.35, "asymmetry": 0.6, "isotope": "39K", "quadrupole_coupling_size_MHz": 1.97, "highest_NQR_line_MHz": 1.04}, "K2": {"Vzz_1e21_V_per_m2": 2.03, "asymmetry": 0.12, "isotope": "39K", "quadrupole_coupling_size_MHz": 2.96, "highest_NQR_line_MHz": 1.48}, "Hg": {"Vzz_1e21_V_per_m2": -48.8, "asymmetry": 0.01, "Vzz_axis": "towards a neighbouring Se", "isotope": "201Hg", "quadrupole_coupling_size_MHz": 457, "highest_NQR_line_MHz": 228}, "Pa": {"Vzz_1e21_V_per_m2": -27.7, "asymmetry": 0.12}, "Se1": {"Vzz_1e21_V_per_m2": -8.53, "asymmetry": 0.25}, "Se2": {"Vzz_1e21_V_per_m2": 27.5, "asymmetry": 0.21}}}, "structure": {"cell": {"a": 6.908, "b": 13.687, "c": 7.725, "beta": 104.29}, "sites": [["K", "2a", 0, 0, 0], ["K", "4g", 0, 0.3147, 0], ["Hg", "4h", 0, 0.1528, 0.5], ["Pa", "2d", 0, 0.5, 0.5], ["Se", "4i", 0.3102, 0, 0.7592], ["Se", "8j", 0.2436, 0.1505, 0.3052]], "relaxed_in": "r²SCAN+rVV10", "starting_structure": "a calculated one from the Alexandria database"}, "ground_state": {"method": "r²SCAN+rVV10", "program": "dft", "energy_above_hull_meV_per_atom": 36, "magnetic_order": "none"}, "run_times": {"this_property": ["r²SCAN+rVV10 single point with electric field gradients (12 atoms, 108 k-points): 58 s on 4 vCPUs (Intel Xeon)."]}}